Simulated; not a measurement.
{"formula": "SrTa2O6", "space_group": "P4/mmm", "property": "phonon spectrum", "method": {"name": "harmonic phonons by finite displacements in r²SCAN", "program": "The DFT code for the forces and phonopy 4.13 for the interpolation, with our own scripts for the force constants and sums", "known_error": "In our tests of r²SCAN on insulators without moments, the highest optical frequency at Γ, without any longitudinal shift, was typically 1.3% from the measured one (91 crystals) and the entropy at 298 K 1.2% (62), with nine in ten within about 6 and 4%, but one soft polar mode was 30% too low."}, "notes": ["The force constants are from frozen waves at 12 distinct wavevectors, on a superlattice that is at least 15 Å across.", "The LO–TO splitting is from Born charges and ε∞ found by perturbation theory with r²SCAN.", "The optical frequencies at Γ are without the shift of the longitudinal modes.", "The sums over the modes are given whether or not the crystal survives to each temperature, and leave out anharmonicity and thermal expansion.", "An instability between the calculated wavevectors could be missed, as could a weak one to a uniform strain.", "The Debye temperature is that of a Debye spectrum with the same mean frequency, and can lie far from the usual one, which rests on the sound waves.", "The dispersion's lines are in the reciprocal axes of the conventional cell, and run from Γ up to the wave that doubles the primitive cell. A point with * is interpolated, which is least sure for the lowest branches, and can make a real mode imaginary. At ζ = 0 the longitudinal modes have their shift for that direction.", "The values leave out spin–orbit coupling.", "The remaining notes are on the crystal's structure and ground state.", "The gap in r²SCAN is typically 20 to 30% too narrow, by our tests."], "structure": {"cell": {"a": 3.932, "c": 7.969}, "sites": [["Sr", "1a", 0, 0, 0], ["Ta", "2h", 0.5, 0.5, 0.2605], ["O", "1c", 0.5, 0.5, 0], ["O", "1d", 0.5, 0.5, 0.5], ["O", "4i", 0, 0.5, 0.2334]], "relaxed_in": "r²SCAN", "starting_structure": "a calculated one from the Open Quantum Materials Database"}, "values": {"has_imaginary_modes": false, "highest_frequency_cm-1": 994, "optical_frequencies_at_gamma_cm-1": [64, 64, 120, 120, 130, 131, 131, 188, 192, 192, 223, 224, 224, 256, 292, 310, 310, 447, 557, 557, 557, 584, 584, 906], "highest_longitudinal_frequency_at_gamma_cm-1": 992, "frequencies_at_zone_boundary_cm-1": {"Z": [31, 31, 65, 65, 126, 126, 132, 133, 156, 156, 185, 185, 209, 235, 235, 268, 283, 291, 291, 429, 442, 561, 561, 581, 581, 738, 994], "M": [37, 37, 53, 91, 109, 133, 134, 134, 215, 215, 262, 262, 269, 327, 327, 331, 331, 439, 452, 452, 458, 470, 606, 629, 660, 932, 971], "X": [62, 62, 64, 70, 119, 120, 151, 179, 198, 212, 226, 236, 255, 302, 325, 329, 332, 356, 370, 392, 487, 518, 527, 560, 665, 883, 940], "R": [64, 65, 91, 115, 120, 156, 160, 188, 205, 224, 226, 234, 268, 296, 328, 332, 333, 352, 352, 390, 486, 531, 552, 558, 675, 888, 941], "A": [92, 109, 124, 124, 133, 150, 150, 155, 155, 163, 211, 273, 273, 285, 285, 372, 372, 442, 447, 447, 456, 508, 616, 619, 667, 938, 967]}, "dispersion_cm-1": {"(ζ, 0, 0)": {"ζ = 0": [0, 0, 0, 64, 64, 120, 128, 130, 131, 188, 192, 192, 223, 223, 224, 256, 292, 303, 310, 421, 447, 557, 557, 557, 584, 842, 906], "ζ = 1/4": [49, 50, 65, 115, 124, 128, 158, 166, 168, 177, 189, 236, 243, 263, 270, 280, 313, 315, 354, 398, 474, 539, 544, 573, 633, 865, 924], "ζ = 1/2": [62, 62, 64, 70, 119, 120, 151, 179, 198, 212, 226, 236, 255, 302, 325, 329, 332, 356, 370, 392, 487, 518, 527, 560, 665, 883, 940]}, "(ζ, ζ, 0)": {"ζ = 0": [0, 0, 0, 64, 64, 120, 128, 130, 131, 188, 192, 192, 223, 223, 224, 256, 292, 303, 310, 421, 447, 557, 557, 557, 584, 842, 906], "ζ = 1/4": [54, 106, 115, 127, 156, 160, 165, 174, 176, 202, 209, 219, 221, 273, 274, 290, 310, 385, 400, 409, 471, 522, 589, 613, 641, 890, 941], "ζ = 1/2": [37, 37, 53, 91, 109, 133, 134, 134, 215, 215, 262, 262, 269, 327, 327, 331, 331, 439, 452, 452, 458, 470, 606, 629, 660, 932, 971]}, "(0, 0, ζ)": {"ζ = 0": [0, 0, 0, 64, 64, 120, 120, 131, 131, 161, 192, 192, 223, 224, 224, 256, 292, 310, 310, 423, 447, 557, 557, 584, 584, 733, 992], "ζ = 1/4*": [24, 24, 65, 65, 77, 125, 125, 140, 140, 157, 190, 190, 216, 228, 228, 261, 288, 302, 302, 426, 445, 559, 559, 583, 583, 736, 993], "ζ = 1/2": [31, 31, 65, 65, 126, 126, 132, 133, 156, 156, 185, 185, 209, 235, 235, 268, 283, 291, 291, 429, 442, 561, 561, 581, 581, 738, 994]}}, "density_of_states": {"bin_width_cm-1": 50, "percent_of_modes": [1, 8, 14, 13, 12, 9, 8, 6, 5, 4, 3, 6, 3, 2, 0, 0, 0, 2, 3, 2]}, "mean_frequency_cm-1": 335, "mean_frequency_by_element_cm-1": {"Sr": 136, "Ta": 184, "O": 418}, "debye_temperature_of_the_mean_frequency_K": 642, "widest_gap_cm-1": 58, "branch_groups": [{"branches": 25, "range_cm-1": [0, 675], "kinetic_energy_percent": {"O": 64, "Ta": 24, "Sr": 12}}, {"branches": 2, "range_cm-1": [733, 994], "kinetic_energy_percent": {"O": 98}}], "zero_point_energy_meV_per_atom": 62.2, "vibrational_free_energy_meV_per_atom": {"50 K": 62, "100 K": 60, "200 K": 49, "298 K": 30, "600 K": -64, "1000 K": -246}, "vibrational_entropy_J_per_K_mol_atoms": {"50 K": 1.6, "100 K": 5.9, "200 K": 14.8, "298 K": 22.0, "600 K": 37.2, "1000 K": 49.3}, "isochoric_heat_capacity_J_per_K_mol_atoms": {"50 K": 3.6, "100 K": 9.4, "200 K": 16.3, "298 K": 19.6, "600 K": 23.2, "1000 K": 24.3}, "isochoric_specific_heat_at_298_K_J_per_g_K": 0.324, "mean_on_site_force_constant_N_per_m": {"Sr": 110, "Ta": 483, "O": 216}, "rms_displacement_along_one_axis_at_298_K_Å": {"Sr": 0.078, "Ta": 0.058, "O": 0.091}, "rms_displacement_along_one_axis_at_0_K_Å": {"Sr": 0.039, "Ta": 0.027, "O": 0.06}, "rms_displacement_by_axis_at_298_K_Å": {"Sr": {"c": 0.077, "perpendicular to c": 0.078}, "Ta": {"c": 0.06, "perpendicular to c": 0.056}, "O": {"c": 0.092, "perpendicular to c": 0.091}}}, "ground_state": {"method": "r²SCAN", "program": "dft", "energy_above_hull_meV_per_atom": 27, "magnetic_order": "none"}, "notes_on_the_results": {"notes": ["The zone's boundary is listed only where a wave doubles the cell. The softest mode there has 76% of its kinetic energy on Ta and 17% on Sr, and moves the atoms mostly perpendicular to c.", "The remaining notes are on the crystal's structure and ground state.", "The crystal lies 27 meV per atom above another structure of this formula, a measured one (COD 1534928) in space group Pnma."]}, "run_times": {"this_property": ["r²SCAN single point, 32 runs: from 10 s (9 atoms, 128 k-points) to 33 s (18 atoms, 64 k-points) on 4 vCPUs (AMD EPYC), summing to 13 min.", "r²SCAN single point, 26 runs (36 atoms, 32 k-points): 14 to 31 s each on 16 vCPUs (AMD EPYC), summing to 9.2 min.", "r²SCAN DFPT permittivity and Born charges with their ground state (9 atoms, 64 k-points, further k-points of its own for the field's response): 21 s on 4 vCPUs (AMD EPYC).", "phonopy, phonon spectrum and thermal properties from given force constants (9 atoms): 2 s on 4 vCPUs (Intel Xeon).", "phonopy, phonon density of states from given force constants (9 atoms): 2 s on 4 vCPUs (Intel Xeon).", "phonopy, phonon dispersion from given force constants (9 atoms): 1 s on 4 vCPUs (Intel Xeon).", "Together these used 3.4 vCPU-hours."]}}